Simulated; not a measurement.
{"property": "core-level binding energies and their shifts (XPS)", "surface": "hydroxylated wurtzite ZnO(0001), with 5.6 bridging OH per nm²", "species": "What this step leaves on the surface.", "step": "First ligand exchange, on hydroxylated wurtzite ZnO(0001), with 5.6 bridging OH per nm²: SiMe₃(NMe₂) binds at O–H and loses NMe₂ as HNMe₂", "equation": "O–H* + SiMe₃(NMe₂) → O–SiMe₃* + HNMe₂", "notation": "A star marks what is bound to the surface. Me is methyl and NMe₂ is dimethylamido.", "molecules": ["SiMe₃(NMe₂), (dimethylamino)trimethylsilane (DMATMS)", "HNMe₂, dimethylamine"], "structure_from": "r²SCAN+rVV10 in our DFT code relaxed it, after a search with a learned potential. In that functional the step's energy is -1.03 eV, where a negative one is downhill. That doesn't show that the step occurs, and the product may have lower forms.", "series": ["Core levels after a step on several surfaces: SiMe₃(NMe₂) binds at X–H and loses NMe₂ as HNMe₂, changing the surface", "Core levels after a step on hydroxylated wurtzite ZnO(0001), with 5.6 bridging OH per nm²: a precursor of Si binds at O–H and loses NMe₂ as HNMe₂, changing the rest of the precursor"], "slab": "The slab was cut from the bulk crystal, with 4 bilayers, of which the lowest 2 are held. It has one OH for every two top Zn, at places that were sought with the learned potential PET-MAD and ranked in r²SCAN+rVV10. Its back has H on half of the O, which fills its bands. Here its cell has 54 O, 48 Zn, 20 H, Si and 3 C in all, on 1.08 nm², which makes 0.92 of the added species per nm². The slab is undoped, so the field of the crystal's spontaneous polarisation isn't screened by carriers.", "definition": "A binding energy is the energy that takes one electron out of that atom's core shell, with the other electrons relaxed and the nuclei held, as in the main line of an X-ray photoelectron spectrum (XPS). It counts from the clean face's vacuum level, with the substrate's own lines held where they are on the clean face, as spectra are aligned in practice. A measured spectrum counts from the sample's Fermi level, and so lies several eV lower, so it's the distances between the lines here, the substrate's included, that compare with one. A shift is this line less the other, so that a positive one is a higher binding energy. Its initial-state part is the change in the depth of the shell's Kohn–Sham level without a hole, and its final-state part is the rest, which is negative where the hole is better screened. Satellites, multiplets and vibrations are left out.", "method": "Plane-wave PAW DFT in VASP 6.6.1, in r²SCAN, HSE06 and PBEsol, all on that one structure, with a cutoff of 450 eV, real-space projectors, Gaussian smearing of 0.05 eV, the Γ point, and the Coulomb kernel cut off across the vacuum. The PAW files are O, Zn, H, Si_GW and C. Each energy is the difference of two self-consistent total energies, with and without the hole (ΔSCF). The hole is spherical and has no spin, and the rest of the core is frozen. The runs have no spin. The electron leaves the slab. Our own classical correction turns the thin slab, with a hole in every cell, into a thick solid with one hole. It treats the hole as a charge in a layered dielectric (after Komsa and Pasquarello, Phys. Rev. Lett. 110, 095505, 2013), whose permittivity is the slab's own answer to a field in r²SCAN. With a hole the bands' fillings are held, with few or no empty bands, so VASP's warnings of too few bands and of their order are expected. The energy is minimised until a step gains under 3 meV, or for at most 16 steps (twice, if those still gain over 30), in PBEsol from the ground state's orbitals, and then in each other functional from the last one's. That aims at the state which grows out of the ground state, though where the hole pulls an empty level down, electrons can drift into it. Charges are Bader's, from critic2, and count the hole's own. They're only a rough guide to a shift, since a hole makes its atom's basin swell, and the border between two atoms of one element moves easily. So a species' gain of Bader electrons overstates what the hole draws from the slab, most of all where its atom is bonded to the surface. A bond here is a distance within about 0.4 Å of the sum of two covalent radii. For H that is 0.3 Å, so a line's fragment may be named without an H that bridges to the surface.", "scale": "The calculation gives only differences, so each functional is made to match one measured line of each element, which no shift depends on: Si 2p3/2 at 107.1 eV in SiH4 gas (our estimate from the 107.3 eV that Ozaki et al., 2016 give for Si 2p, which we take for the doublet's centre); C 1s at 290.84 eV in CH4 gas (as given by Wang and Chong, 2025); O 1s at 539.9 eV in H2O gas (as given by Ozaki et al., 2016); Zn 2p3/2 at 1021.8 eV from the Fermi level in zinc (as given by the X-Ray Data Booklet), with HSE06 made to match r²SCAN on ZnMe2 gas instead. ", "known_errors": "Our lab check was on OH, water and small molecules on oxides, half of them on TiO₂. r²SCAN missed 14 measured shifts between two lines of one element in one sample by 0.30 eV on average, or 11% of their mean size (HSE06 by 0.31 eV and PBEsol by 0.29 eV), and by 1.1 at most, and had the right sign in 14 of the 14 of 0.2 eV or more. It missed 4 distances between lines of unlike elements by 0.34 eV on average, or 0.16% (HSE06 by 0.26 eV and PBEsol by 0.53 eV), and by 0.5 at most. That met our own marks. It had no case like this one, with such a species on this sort of substrate, so these values' errors may be larger. The scale of Zn is set in a metallic crystal, and carries over to other materials less well. On such scales r²SCAN's binding energies of gases were off from measurements by -0.1 to +0.1 eV for Sn, -1.2 to -0.3 eV for Ti, -1.1 to -0.3 eV for Cr, +0.3 to +0.4 eV for Fe and +0.2 to +0.9 eV for Co (at most 0.3%), and no other element was tested. A distance between such a line and another element's has that error too, and shifts between like compounds should be surer. On the molecules by which we chose the PAW files, r²SCAN's shifts differed on average from those of all-electron PySCF, whose whole core relaxes, by 0.18 eV for Si (7%; 6 molecules; 0.11 eV in the final-state part alone), 0.05 eV for C (1%; 10 molecules; 0.03 eV in the final-state part alone), 0.03 eV for O (2%; 8 molecules; 0.05 eV in the final-state part alone) and 0.14 eV for Zn (6%; 3 molecules; 0.29 eV in the final-state part alone). In tests on a few insulators and semiconductors, a line moved by 0.03 eV on average and 0.16 at most with the holes twice as far apart, at the same coverage (21 holes, in PBEsol); by 0.03 eV on average and 0.10 at most with a thicker slab (9 holes, in PBEsol); by 0.01 eV on average and 0.08 at most with a finer k-mesh (15 holes, in PBEsol); by 0.03 eV on average and 0.13 at most with a cutoff of 600 eV and exact projectors (9 holes, in r²SCAN). Between our thin slabs of one compound, the distance of the substrate's own lines from each other varies by up to about 0.4 eV (0.7 in SrTiO₃). No shift of a surface species from a free molecule was checked against measurements, and such a one also has the error of the face's vacuum level. The lines are for this coverage, and include the field of the species in the other cells. In three PBEsol tests outside metals, a quarter of the coverage moved a line by 0.14 to 0.37 eV, or 14 to 27% of the species' change to the vacuum level. A line also depends on its structure: bonds 0.02 Å shorter moved one molecule's Hf 4f by 0.22 eV.", "substrate": {"about": "Its own lines are of a hole on one atom near the clean slab's middle, which is only 5 Å under its outermost atoms, moved by their initial-state shifts to the mean of that element's atoms there.", "doubt": "This polar slab has a field of its own, which tilted the inner levels by about 0.14 eV a bilayer in a PBEsol test of one ending. That lowers the top's lines against the substrate's own by roughly 0.2 eV, which isn't taken out, and can be most of a shift.", "binding_energy_eV": {"Zn 2p3/2": {"r²SCAN": 1024.07, "HSE06": 1024.06, "PBEsol": 1024.09}, "O 1s": {"r²SCAN": 533.28, "HSE06": 533.11, "PBEsol": 533.52}}, "standard_deviation_of_those_atoms'_levels_in_r²SCAN_eV": {"Zn": 0.13, "O": 0.07}, "electronic_permittivity_in_the_slab's_middle_in_r²SCAN": 4.6, "change_of_the_vacuum_level_from_the_clean_face's_in_r²SCAN_eV": 0.37}, "lines": [{"line": "Si 2p3/2", "atom": "Si1", "which_is": "Si in C3H9Si, bonded to 3 C, and to O of the surface", "atoms_like_it_with_itself": 1, "bond_lengths_ang": {"C": [1.88, 1.88, 1.88], "surface O": [1.63]}, "height_over_the_clean_face's_outermost_heavy_atom_ang": 1.6, "binding_energy_eV": {"r²SCAN": 104.18, "HSE06": 104.23, "PBEsol": 104.1}, "shifts": [{"from": "free SiMe3(NMe2)'s Si bonded to N and 3 C", "eV": {"r²SCAN": -1.68, "HSE06": -1.64, "PBEsol": -1.76}, "initial-state_part_in_r²SCAN_eV": -0.63, "final-state_part_in_r²SCAN_eV": -1.05}], "in_r²SCAN": {"bader_charge_without_and_with_the_hole_e": [2.91, 2.27], "species'_gain_of_bader_electrons_with_the_hole": 0.28, "correction_for_the_hole's_images_already_included_eV": 3.35}}, {"line": "C 1s", "atom": "C2", "which_is": "C in C3H9Si, bonded to 3 H and Si", "atoms_like_it_with_itself": 3, "bond_lengths_ang": {"H": [1.09, 1.09, 1.1], "Si": [1.88]}, "height_over_the_clean_face's_outermost_heavy_atom_ang": 1.7, "binding_energy_eV": {"r²SCAN": 287.83, "HSE06": 287.93, "PBEsol": 287.78}, "shifts": [{"from": "free SiMe3(NMe2)'s C bonded to 3 H and Si", "eV": {"r²SCAN": -1.84, "HSE06": -1.77, "PBEsol": -1.96}, "initial-state_part_in_r²SCAN_eV": -0.58, "final-state_part_in_r²SCAN_eV": -1.26}], "in_r²SCAN": {"bader_charge_without_and_with_the_hole_e": [-0.76, -1.38], "species'_gain_of_bader_electrons_with_the_hole": 0.12, "range_of_the_like_atoms'_initial-state_shifts_from_this_one_eV": [-0.01, 0.04], "correction_for_the_hole's_images_already_included_eV": 3.33}}, {"line": "O 1s", "atom": "O3", "which_is": "surface O bonded to Zn, and to Si of the species", "atoms_like_it_with_itself": 1, "bond_lengths_ang": {"Zn": [2.09], "species Si": [1.63]}, "height_over_the_clean_face's_outermost_heavy_atom_ang": 0.1, "binding_energy_eV": {"r²SCAN": 533.7, "HSE06": 533.64, "PBEsol": 533.8}, "shifts": [{"from": "the substrate's own line", "eV": {"r²SCAN": 0.43, "HSE06": 0.53, "PBEsol": 0.28}, "initial-state_part_in_r²SCAN_eV": -0.1, "final-state_part_in_r²SCAN_eV": 0.53}], "in_r²SCAN": {"bader_charge_without_and_with_the_hole_e": [-1.5, -0.91], "correction_for_the_hole's_images_already_included_eV": 3.13}}], "agreement_of_the_functionals": {"shifts_whose_sign_they_agree_on": 3, "shifts_whose_sign_they_disagree_on": 0, "their_mean_span": "0.18 eV, or 14% of the shifts' mean size"}, "clean_face's_top_atoms'_binding_energies_in_r²SCAN_eV": ["O bonded to H and 3 Zn, 0.0 Å deep: 534.63", "O bonded to 4 Zn, 1.7 Å deep: 533.29", "O bonded to 4 Zn, 2.1 Å deep: 533.06"], "structure": {"about": "In Å, with z along the outward normal. The atoms with lines are numbered, and the rest of the species and the slab's nearest atoms follow.", "cell_ang": [[11.174, 0.0, 0.0], [-5.587, 9.677, 0.0], [0.0, 0.0, 25.0]], "atoms": ["Si1 0.00 0.00 0.00", "C2 -1.62 0.97 0.05", "O3 0.47 -0.22 -1.54", "H -2.41 0.39 -0.44", "H -1.94 1.16 1.07", "H -1.55 1.93 -0.47", "C -0.35 -1.62 0.89", "H 0.56 -2.22 1.01", "H -1.09 -2.22 0.35", "H -0.75 -1.44 1.89", "C 1.35 0.87 0.98", "H 2.22 0.21 1.05", "H 1.03 1.09 2.00", "H 1.68 1.79 0.51", "Zn -0.99 -0.22 -3.04", "H 0.47 -3.40 -0.71", "H 0.46 3.07 -0.70", "Zn 1.57 1.40 -2.78", "Zn 1.56 -1.86 -2.77", "O 0.60 3.02 -1.65", "O -0.16 1.39 -3.73", "O -0.16 -1.83 -3.73", "H -5.13 -0.21 -0.67", "O 2.66 -0.23 -3.32", "Zn -0.98 3.02 -3.04", "O 0.61 -3.44 -1.66", "O -5.01 -0.22 -1.62", "Zn -4.02 1.39 -2.75", "O -2.91 -0.23 -3.37", "O -2.89 3.00 -3.37", "Zn -4.02 -1.84 -2.76"]}, "run_times": ["the ground state of a slab in VASP, in PBEsol and then r²SCAN and then HSE06, with its answer to a field (126 atoms): 2,191 s on 16 vCPUs (AMD EPYC).", "a core hole of a slab in VASP, in PBEsol and then r²SCAN and then HSE06, 3 runs (126 atoms): 1,513 to 1,898 s each on 16 vCPUs (AMD EPYC)."]}